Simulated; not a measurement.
{"formula": "La3Ag3Al8", "space_group": "Immm", "property": "relaxed structure and formation energy", "method": {"name": "r²SCAN", "program": "dft", "known_error": "On alloys and other crystals with few anions or none in our tests, it missed measured formation enthalpies by 0.05 eV per atom and volumes by 1.5% on average. Its competing phases and elements may have used any of our builds. Put on one zero, their energies agreed within 0.13 meV per atom in nine of ten, but about one magnetic run in fifty ended in another state."}, "notes": ["A learned potential took the relaxation's first steps, and DFT finished it. No distortion of lower symmetry was looked for, except any that an order of spins or orbitals brings, so the crystal may be unstable against one.", "The hull is built from a list of measured and predicted phases of these elements, in the same method. Most of those were relaxed by a learned potential and then loosely by DFT, which in a few left the potential's cell as it was.", "In our tests the cohesive energies of 22 transition metals missed by 0.4 eV per atom on average, and a compound carries its elements' errors in proportion.", "The states at the Fermi level are averaged over about 0.1 eV.", "A label such as La1 counts that element's sites, in the structure's order.", "The formation energy is relative to double hcp La, fcc Ag and fcc Al.", "Our list of phases has no other structure of this formula, so none was compared."], "structure": {"cell": {"a": 4.541, "b": 9.802, "c": 13.244}, "sites": [["La", "2a", 0, 0, 0], ["La", "4i", 0, 0, 0.2989], ["Ag", "2d", 0.5, 0, 0.5], ["Ag", "4h", 0, 0.202, 0.5], ["Al", "8l", 0, 0.2824, 0.1349], ["Al", "8l", 0, 0.3631, 0.3396]], "relaxed_in": "r²SCAN", "before_relaxation": {"source": "a calculated one from the Alexandria database", "space_group": "Immm", "cell": {"a": 4.551, "b": 9.805, "c": 13.326}, "sites": [["La", "2a", 0, 0, 0], ["La", "4i", 0, 0, 0.2987], ["Ag", "2d", 0.5, 0, 0.5], ["Ag", "4h", 0, 0.2023, 0.5], ["Al", "8l", 0, 0.2824, 0.1364], ["Al", "8l", 0, 0.3639, 0.3395]]}}, "values": {"formation_energy_eV_per_atom": -0.414, "energy_above_hull_meV_per_atom": 56, "cohesive_energy_eV_per_atom": 3.92, "band_gap_eV": 0.0, "states_at_fermi_level_per_eV_per_atom": 0.23, "unenhanced_sommerfeld_coefficient_mJ_per_K2_per_mol_of_atoms": 0.55, "density_g_per_cm3": 5.39, "volume_Å3_per_atom": 21.05, "magnetic_order": "none", "dimensions_of_bonding": 3, "is_polar": false, "nearest_neighbours_Å": {"Ag–Al": 2.65, "Al–Al": 2.68, "La–Al": 3.21}, "neighbours": {"La1": "12 Al (4 at 3.29 and 8 at 3.39 Å), 4 Ag at 3.70 Å and 2 La at 3.96 Å", "La2": "12 Al at 3.21 to 3.60 Å, 4 Ag (2 at 3.32 and 2 at 3.50 Å) and 1 La at 3.96 Å", "Ag1": "4 Al at 2.78 Å, 4 Ag at 3.01 Å and 4 La at 3.50 Å [cuboctahedron]", "Ag2": "6 Al (2 at 2.65 and 4 at 2.89 Å), 2 Ag at 3.01 Å and 4 La (2 at 3.32 and 2 at 3.70 Å)", "Al1": "3 Al (2 at 2.70 and 1 at 2.82 Å), 3 Ag (1 at 2.78 and 2 at 2.89 Å) and 4 La (2 at 3.24, 1 at 3.29 and 1 at 3.52 Å)", "Al2": "1 Ag at 2.65 Å, 4 Al (1 at 2.68, 2 at 2.70 and 1 at 2.82 Å) and 5 La (2 at 3.21, 2 at 3.39 and 1 at 3.60 Å)"}, "lowest_mixture_of_other_formulas": [{"formula": "LaAgAl3", "space_group": "I4mm", "share_of_atoms": 0.51, "formation_energy_eV_per_atom": -0.47, "structure_is_by_analogy": true}, {"formula": "La3Ag2Al7", "space_group": "R-3m", "share_of_atoms": 0.367, "formation_energy_eV_per_atom": -0.496, "structure_is_by_analogy": true}, {"formula": "La2Ag5Al5", "space_group": "Pmmm", "share_of_atoms": 0.122, "formation_energy_eV_per_atom": -0.394, "structure_is_from": "Alexandria"}], "energy_above_that_mixture_meV_per_atom": 56}, "notes_on_the_results": {"notes": ["No lower state came from starting with parallel or opposed spins.", "It has no gap, as the valence and conduction bands overlap, by at least 0.54 eV."]}, "run_times": {"relaxation_and_ground_state": ["The learned potential PET-MAD, first guess at the structure, which DFT may not use (14 atoms): 11 s on 4 vCPUs (AMD EPYC).", "r²SCAN single point, 4 runs (14 atoms): from 13 s (135 k-points, light settings) to 23 s (45 k-points, spin-polarised) on 4 vCPUs (AMD EPYC), summing to 68 s.", "r²SCAN single point, 9 runs: from 9 s (14 atoms, 135 k-points, spin-polarised, light settings) to 29 s (28 atoms, 96 k-points, spin-polarised, light settings) on 16 vCPUs (AMD EPYC), summing to 2.5 min.", "r²SCAN relaxation (14 atoms, 135 k-points, 5 steps): 12 s on 16 vCPUs (AMD EPYC).", "r²SCAN single point with band energies, 4 runs (14 atoms, 160 k-points): from 13 s (bands at 63 k-points) to 30 s (bands at 478 k-points) on 16 vCPUs (AMD EPYC), summing to 72 s.", "Together these used 67 vCPU-minutes."]}}